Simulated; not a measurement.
{"formula": "K3NaTl2Cl6", "space_group": "C2/m", "property": "effective masses", "method": {"name": "r²SCAN+rVV10 without spin–orbit coupling or phonons, as the bare bands' conductivity masses, averaged over each edge's carriers at 300 K", "program": "The DFT code and BoltzTraP2 26.3.1"}, "notes": ["A carrier's mass is the harmonic mean over directions.", "The distance to the next band is the least at one k-point, among the states within 0.1 eV of the edge.", "Spin–orbit coupling on its heavy atoms can change the masses markedly.", "Coordinates of k are in the reciprocal axes of the conventional cell.", "The remaining notes are on the crystal's structure and ground state.", "Without spin–orbit coupling, the gap in r²SCAN+rVV10 of a halide of Tl or Pb is typically about 10% too narrow.", "With spin–orbit coupling a gap in r²SCAN+rVV10 is usually too narrow, so it needn't be nearer the real one than the gap without."], "caution": "Some of these results are doubtful; see the notes after them.", "values": {"electron_mass_mₑ": 0.66, "electron_masses_by_direction_mₑ": {"at 3° from a": 0.54, "along b": 0.55, "at 3° from the normal to the ab plane": 1.1}, "electron_density_of_states_mass_mₑ": 0.67, "effective_density_of_conduction_states_at_300_K_per_cm3": 1.4e+19, "conduction_bottom_at": "zone-boundary point k = (0, 0, 0.5)", "distance_to_the_next_conduction_band_eV": 0.99, "hole_mass_mₑ": 5.2, "hole_masses_by_direction_mₑ": {"at 8° from a": 3.2, "along b": 5.5, "at 8° from the normal to the ab plane": 12}, "hole_density_of_states_mass_mₑ": 11, "effective_density_of_valence_states_at_300_K_per_cm3": 9.1e+20, "valence_top_at": "zone-boundary point k = (0.5, 0.5, 0)", "distance_to_the_next_valence_band_eV": 0.0}, "structure": {"cell": {"a": 7.636, "b": 13.194, "c": 7.496, "beta": 109.92}, "sites": [["K", "2a", 0, 0, 0], ["K", "4g", 0, 0.3271, 0], ["Na", "2d", 0, 0.5, 0.5], ["Tl", "4h", 0, 0.1645, 0.5], ["Cl", "4i", 0.2742, 0, 0.7468], ["Cl", "8j", 0.2367, 0.3448, 0.7457]], "relaxed_in": "r²SCAN+rVV10", "starting_structure": "a calculated one from the Alexandria database"}, "ground_state": {"method": "r²SCAN+rVV10", "program": "dft", "energy_above_hull_meV_per_atom": 32, "magnetic_order": "none"}, "notes_on_the_results": {"on_the_method": {"known_error": "We have no test on bands as narrow as its holes', whose masses depend strongly on the functional, and whose real carriers often hop as small polarons."}}, "run_times": {"this_property": ["r²SCAN+rVV10 single point with band energies, 5 runs (12 atoms, 3×3×3 k-mesh): from 12 s (bands at 55 k-points) to 39 s (bands at 267 k-points) on 16 vCPUs (Intel Xeon), summing to 1.8 min.", "BoltzTraP2, band interpolation and Boltzmann transport (12 atoms, 3 bands, 574 irreducible k-points): 6 s on 4 vCPUs (AMD EPYC).", "Together these used 29 vCPU-minutes."]}}